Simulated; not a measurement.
{"formula": "MgCoMn3O8", "space_group": "R-3m", "property": "band gap", "method": {"name": "HSE06, without phonons or spin–orbit coupling", "program": "dft", "known_error": "In our tests on 44 magnetic insulators of 3d metals, HSE06 missed the measured gap, mostly an edge of absorption, by 0.7 eV on average, and was usually too wide."}, "notes": ["Coordinates of k are in the reciprocal axes of the conventional cell.", "The remaining notes are on the crystal's structure and ground state.", "r²SCAN+U can choose the wrong magnetic order, or give one to a crystal that really has none."], "caution": "The crystal's structure or ground state is in some doubt; see the notes after the results.", "values": {"band_gap_eV": 2.35, "gap_type": "direct", "valence_top_at": "zone-boundary point k = (0, 0.5, 1)", "conduction_bottom_at": "zone-boundary point k = (0, 0.5, 1)", "least_direct_gap_eV": 2.35, "sizes_of_the_largest_moments_within_atomic_spheres_μB": {"Mn": 2.7, "Co": 2.61}}, "structure": {"cell": {"a": 5.793, "c": 14.729}, "sites": [["Mg", "3a", 0, 0, 0], ["Co", "3b", 0, 0, 0.5], ["Mn", "9d", 0.5, 0, 0.5], ["O", "6c", 0, 0, 0.2326], ["O", "18h", 0.1527, 0.8473, 0.0974]], "relaxed_in": "r²SCAN+U (U = 2.3 eV on Co and 1.7 eV on Mn)", "starting_structure": "a calculated one from the Materials Project"}, "ground_state": {"method": "r²SCAN+U", "program": "dft", "energy_above_hull_meV_per_atom": 48, "band_gap_eV": 1.52, "magnetic_order": "ferrimagnetic", "kind_of_order_is_decided_in_this_method": false}, "notes_on_the_results": {"notes": ["Both edges belong to the majority spin.", "The remaining notes are on the crystal's structure and ground state.", "The crystal's relaxation began in space group C2/m with 13 atoms in the primitive cell, and ended within 0.03 Å of the higher symmetry of space group R-3m.", "The magnetic order is undecided, since the lowest states are too close to rank with confidence.", "The gap depends on the order: in r²SCAN+U and on the same k-points, another state, with opposed spins and no net moment, has a gap that is 0.17 eV wider."]}, "run_times": {"this_property": ["HSE06 single point with band energies (13 atoms, 4×4×4 k-mesh, bands at 2 k-points, spin-polarised): 37 s on 16 vCPUs (Intel Xeon)."]}}